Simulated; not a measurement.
{"formula": "Na2CuH3", "space_group": "Cmce", "property": "point defect", "of": {"defect": "Sm on Na's site", "site": ["Na", "8f", 0, 0.0472, 0.1527]}, "method": {"name": "DD-RSH-CAM supercell at one k-point, with the atoms held where r²SCAN left them after a search in PBEsol, and corrected for its size, with the 4f electrons of Sm held in the core, as many as Sm³⁺ has", "program": "VASP 6.6.1, with our DFT code for the band gap and the permittivities, and pydefect 0.10.1 for the correction", "known_error": "This sort of defect wasn't checked systematically, but donors' levels deeper than 0.1 eV were 0.4 eV from measured ones on average, and anion vacancies' 0.2 eV; any level at which the 4f shell of Sm gains or loses an electron is missing, and so is any charge that needs one."}, "notes": ["The 4f electrons of Sm are held in the core, so any band edge, level or trapping that they would bring is left out.", "Each charge's spin was chosen at a k-point that splits degenerate levels, and in PBEsol unless another came close there, so a higher one may be the true one. Only the nearest neighbours are listed, so longer bonds may be left out.", "The remaining notes are on the crystal's structure and ground state.", "The gap in r²SCAN is typically 20 to 30% too narrow, by our tests."], "caution": "Some of these results are doubtful; see the notes after them.", "values": {"host_band_gap_eV": 4.8, "stable_charges": [2, 1, 0, -1, -2], "transition_levels": [{"charges": "+2/+1", "above_valence_band_eV": 2.61, "below_conduction_band_eV": 2.18}, {"charges": "+1/0", "above_valence_band_eV": 3.51, "below_conduction_band_eV": 1.29}, {"charges": "0/-1", "above_valence_band_eV": 3.92, "below_conduction_band_eV": 0.88}, {"charges": "-1/-2", "above_valence_band_eV": 4.4, "below_conduction_band_eV": 0.4}]}, "structure": {"cell": {"a": 5.058, "b": 9.865, "c": 11.423}, "sites": [["Na", "8f", 0, 0.0472, 0.1527], ["Na", "8f", 0, 0.1508, 0.5708], ["Cu", "8f", 0, 0.2462, 0.3298], ["H", "8e", 0.25, 0.303, 0.25], ["H", "8f", 0, 0.0868, 0.366], ["H", "8f", 0, 0.1553, 0.9456]], "relaxed_in": "r²SCAN", "starting_structure": "a guess, made by putting other elements into another crystal's structure, and relaxing or resizing it with learned potentials"}, "ground_state": {"method": "r²SCAN", "program": "our DFT code", "energy_above_hull_meV_per_atom": 0, "magnetic_order": "none"}, "notes_on_the_results": {"notes": ["Charges from +2 to −2 were calculated, in a supercell of 96 atoms whose images lie 10.1 Å apart. There, at one mean-value k-point, away from Γ, VASP relaxed 22 defect structures with PBEsol, and then, with r²SCAN, the best at each charge that the defect held. A relaxation stops, often at its first step in the second functional, once it is predicted to gain under 4 meV more in the first or 8 meV in the second, and that gain is counted. One that runs out of steps may have up to 50 meV left. The size correction (after Kumagai and Oba) uses a static permittivity of 9.9 to 12.4 by axis. Of two sites it is on the one that is lowest at a charge of +2, by 0.17 eV in PBEsol. Its other charges were started only there, and on another site its levels may differ.", "VASP then ran DD-RSH-CAM on five of the defect's structures and on the perfect cell, with the atoms held. Those are the states that were stable in r²SCAN or might become so, and the hybrid hasn't tested any other charge. The valence-band top is the perfect cell's highest level, moved by r²SCAN's step from its k-point to the true top, and the gap of 4.8 eV is DD-RSH-CAM's by our DFT code. DD-RSH-CAM's share of exact exchange falls from 100% at short range to 24% at long range, which is the inverse of the crystal's electronic permittivity, and is half way between at 0.4 Å. In our tests DD-RSH-CAM gives Cu₂O its measured gap, but makes those of CuCl, CuBr and CuI 0.5 to 0.8 eV too wide.", "As the Fermi level rises through the gap, the defect's charge goes from +2 to +1, then 0, then −1, then −2. (+2/+1) lies 2.61 eV above the valence-band top and 2.18 eV below the conduction-band bottom. (+1/0) lies 3.51 eV above the valence-band top and 1.29 eV below the conduction-band bottom. (0/−1) lies 3.92 eV above the valence-band top and 0.88 eV below the conduction-band bottom. (−1/−2) lies 4.40 eV above the valence-band top and 0.40 eV below the conduction-band bottom.", "Counting from the valence-band top, the study from r²SCAN's energies, in HSE06's gap of 3.6 eV, has (+2/+1) at 1.79 eV; (+1/0) at 2.58 eV; (0/−1) at 3.17 eV; (−1/−2) at 3.64 eV. That puts (+2/+1) 1.86 eV, (+1/0) 1.07 eV, (0/−1) 0.48 eV and (−1/−2) 0.00 eV below HSE06's conduction-band bottom.", "At a charge of +2, it has 9 H at 2.30 to 2.56 Å, where Na had 5 H at 2.29 to 2.60 Å. At a charge of +1, with one unpaired electron and 73% of the atoms' spin on one Sm, it has 8 H at 2.35 to 2.62 Å, where Na had 5 H at 2.29 to 2.60 Å. At a charge of 0, with two unpaired electrons and 69% of the atoms' spin on one Sm, it has 7 H at 2.33 to 2.63 Å, where Na had 5 H at 2.29 to 2.60 Å. At a charge of −1, with one unpaired electron and 67% of the atoms' spin on one Sm, it has 6 H at 2.28 to 2.52 Å and 1 Cu at 2.78 Å, where Na had 5 H at 2.29 to 2.60 Å (of which 1 H is now 2.81 Å away), and lies 0.4 Å off the site. At a charge of −2, it has 6 H at 2.29 to 2.52 Å and 1 Cu at 2.76 Å, where Na had 5 H at 2.29 to 2.60 Å (of which 1 H is now 2.88 Å away), and lies 0.4 Å off the site, and 2 H atoms have moved 0.7 to 0.8 Å away from the defect's site.", "In r²SCAN another spin lay about as low at a charge of 0. The hybrid wasn't run with that spin, so such a charge may be more stable than it seems here.", "The remaining notes are on the crystal's structure and ground state.", "Learned potentials relaxed some other structures of this formula and put them higher, and DFT didn't calculate them, so one may still be lower."]}, "run_times": {"this_property": ["Our DFT code, r²SCAN DFPT permittivity and Born charges with their ground state (24 atoms, 81 k-points, further k-points of its own for the field's response): 13 s on 16 vCPUs (AMD EPYC).", "Our DFT code, RPA@r²SCAN dielectric matrix at one q-point with its ground state (24 atoms, 3 k-points, 1,189 empty bands, 150 eV screening cutoff): 15 s on 16 vCPUs (AMD EPYC).", "Our DFT code, DD-RSH-CAM single point (24 atoms, 30 k-points): 55 s on 16 vCPUs (Intel Xeon).", "Our DFT code, DD-RSH-CAM's screened stand-in single point with band energies (24 atoms, 30 k-points, bands at 2 k-points): 68 s on 16 vCPUs (Intel Xeon).", "Our DFT code, r²SCAN single point (24 atoms, 30 k-points): 9 s on 4 vCPUs (Intel Xeon).", "Our DFT code, HSE06 single point with band energies (24 atoms, 30 k-points, bands at 2 k-points): 54 s on 16 vCPUs (AMD EPYC).", "Our DFT code, r²SCAN single point with band energies (24 atoms, 108 k-points, bands at 4 k-points): 18 s on 4 vCPUs (Intel Xeon).", "Our DFT code, r²SCAN DFPT Γ-point phonons, permittivity and Born charges with their ground state (24 atoms, 81 k-points, further k-points of its own for the field's response): 84 s on 16 vCPUs (Intel Xeon).", "pydefect, finite-size charge corrections, 25 runs: 2 to 3 s each on 4 vCPUs, summing to 59 s.", "Its runs, timed or not, include those on the perfect crystal, and the semilocal search for the defect's structures."]}}